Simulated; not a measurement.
{"formula": "Y2Cu3Ga4Al", "space_group": "P-4m2", "property": "relaxed structure and formation energy", "method": {"name": "r²SCAN", "program": "dft", "known_error": "On alloys and other crystals with few anions or none in our tests, it missed measured formation enthalpies by 0.05 eV per atom and volumes by 1.5% on average. Its competing phases and elements may have used any of our builds. Put on one zero, their energies agreed within 0.13 meV per atom in nine of ten, but about one magnetic run in fifty ended in another state."}, "notes": ["A learned potential took the relaxation's first steps, and DFT finished it. No distortion of lower symmetry was looked for, except any that an order of spins or orbitals brings, so the crystal may be unstable against one.", "The hull is built from a list of measured and predicted phases of these elements, in the same method. Most of those were relaxed by a learned potential and then loosely by DFT, which in a few left the potential's cell as it was.", "In our tests the cohesive energies of 22 transition metals missed by 0.4 eV per atom on average, and a compound carries its elements' errors in proportion.", "The states at the Fermi level are averaged over about 0.1 eV.", "A label such as Cu1 counts that element's sites, in the structure's order.", "The formation energy is relative to hcp Y (ferromagnetic in r²SCAN, unlike the real metal; the moments lower that metal by about 40 meV per Y atom), fcc Cu, α-Ga and fcc Al.", "Our list of phases has no other structure of this formula, so none was compared."], "structure": {"cell": {"a": 4.045, "c": 10.488}, "sites": [["Y", "2g", 0, 0.5, 0.256], ["Cu", "1a", 0, 0, 0], ["Cu", "2g", 0, 0.5, 0.6316], ["Ga", "1c", 0.5, 0.5, 0.5], ["Ga", "1d", 0, 0, 0.5], ["Ga", "2g", 0, 0.5, 0.8553], ["Al", "1b", 0.5, 0.5, 0]], "relaxed_in": "r²SCAN", "before_relaxation": {"source": "a calculated one from the Alexandria database", "space_group": "P-4m2", "cell": {"a": 4.092, "c": 10.532}, "sites": [["Y", "2g", 0, 0.5, 0.2555], ["Cu", "1a", 0, 0, 0], ["Cu", "2g", 0, 0.5, 0.6313], ["Ga", "1c", 0.5, 0.5, 0.5], ["Ga", "1d", 0, 0, 0.5], ["Ga", "2g", 0, 0.5, 0.8558], ["Al", "1b", 0.5, 0.5, 0]]}}, "values": {"formation_energy_eV_per_atom": -0.533, "energy_above_hull_meV_per_atom": 16, "cohesive_energy_eV_per_atom": 4.02, "band_gap_eV": 0.0, "states_at_fermi_level_per_eV_per_atom": 0.32, "unenhanced_sommerfeld_coefficient_mJ_per_K2_per_mol_of_atoms": 0.75, "density_g_per_cm3": 6.52, "volume_Å3_per_atom": 17.16, "magnetic_order": "none", "dimensions_of_bonding": 3, "is_polar": false, "nearest_neighbours_Å": {"Cu–Ga": 2.35, "Ga–Al": 2.53, "Y–Ga": 3.09}, "neighbours": {"Y": "8 Ga (4 at 3.09 and 4 at 3.26 Å), 6 Cu (4 at 3.09 and 2 at 3.36 Å) and 2 Al at 3.36 Å", "Cu1": "4 Ga at 2.53 Å, 4 Al at 2.86 Å and 4 Y at 3.36 Å [distorted cuboctahedron]", "Cu2": "5 Ga (1 at 2.35 and 4 at 2.45 Å) and 4 Y at 3.09 Å", "Ga1 and Ga2": "4 Cu at 2.45 Å, 4 Ga at 2.86 Å and 4 Y at 3.26 Å [distorted cuboctahedron]", "Ga3": "3 Cu (1 at 2.35 and 2 at 2.53 Å), 2 Al at 2.53 Å and 4 Y at 3.09 Å", "Al": "4 Ga at 2.53 Å, 4 Cu at 2.86 Å and 4 Y at 3.36 Å [distorted cuboctahedron]"}, "shortest_distances_of_other_pairs_Å": {"Cu–Cu": 3.98}, "lowest_mixture_of_other_formulas": [{"formula": "Y2Cu3Ga5", "space_group": "Ibam", "share_of_atoms": 0.4, "formation_energy_eV_per_atom": -0.536, "structure_is_from": "Alexandria"}, {"formula": "YCu6Al5", "space_group": "Fddd", "share_of_atoms": 0.24, "formation_energy_eV_per_atom": -0.411, "structure_is_by_analogy": true}, {"formula": "YCuGa2", "space_group": "Cmcm", "share_of_atoms": 0.24, "formation_energy_eV_per_atom": -0.596, "structure_is_by_analogy": true}, {"formula": "YGa2", "space_group": "P6/mmm", "share_of_atoms": 0.12, "formation_energy_eV_per_atom": -0.773, "structure_is_from": "the Materials Project"}], "energy_above_that_mixture_meV_per_atom": 16}, "notes_on_the_results": {"notes": ["No lower state came from starting with parallel or opposed spins."]}, "run_times": {"relaxation_and_ground_state": ["The learned potential PET-MAD, first guess at the structure, which DFT may not use (10 atoms): 11 s on 4 vCPUs (Intel Xeon).", "r²SCAN single point, 10 runs: from 7 s (10 atoms, 196 k-points, light settings) to 36 s (10 atoms, 196 k-points, spin-polarised, light settings) on 4 vCPUs (AMD EPYC), summing to 3.1 min.", "r²SCAN single point, 2 runs (20 atoms, 108 k-points, spin-polarised, light settings): 18 to 24 s each on 16 vCPUs (AMD EPYC).", "r²SCAN relaxation, 2 runs (10 atoms): 11 s (256 k-points, 6 steps) and 14 s (486 k-points, 4 steps) on 16 vCPUs (AMD EPYC).", "r²SCAN single point with band energies (10 atoms, 256 k-points, bands at 126 k-points): 12 s on 16 vCPUs (AMD EPYC).", "Together these used 34 vCPU-minutes."]}}